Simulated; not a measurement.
{"formula": "Co2CrTi3(PO4)6", "space_group": "R3", "property": "refractive index and optical absorption", "method": {"name": "r²SCAN+U by independent particles, moved to HSE06's gap, without excitons, local fields, phonons or spin–orbit coupling", "program": "dft", "known_error": "We have no test on magnets, and in our tests on 54 other crystals with direct gaps over 1.2 eV, it missed the refractive index measured below the gap by 3% on average."}, "notes": ["HSE06 can hold up moments and open a false gap in a compound that is really a metal, as many with one d electron or a mixed valence are.", "The onsets share the error of HSE06's gap. In our tests on 44 magnetic insulators of 3d metals, HSE06 missed the measured gap, mostly an edge of absorption, by 0.7 eV on average, and was usually too wide.", "Coordinates of k are in the reciprocal axes of the conventional cell.", "The remaining notes are on the crystal's structure and ground state.", "In our tests on oxides, the gap in r²SCAN with a U missed measured ones by 0.5 eV on average, and was about as often too wide as too narrow.", "r²SCAN+U can choose the wrong magnetic order, or give one to a crystal that really has none."], "caution": "Some of these results are doubtful; see the notes after them.", "values": {"refractive_index_at_long_wavelengths": 1.89, "electronic_permittivity": 3.56, "refractive_index_at_589_nm": 1.78, "refractive_index_at_589_nm_by_polarisation": {"across c": 1.83, "along c": 1.65}, "birefringence_at_long_wavelengths": 0.204, "birefringence_at_589_nm": 0.186, "abbe_number": null, "onset_of_direct_absorption_at_1_per_μm_eV": 1.46, "onset_above_band_gap_eV": 0.0, "onset_of_direct_absorption_at_10_per_μm_eV": 1.47, "direct_absorption_at_589_nm_per_μm": 0, "efficiency_of_an_ideal_solar_cell_0.5_μm_thick_by_direct_absorption_percent": 11.9}, "structure": {"cell": {"a": 8.566, "c": 20.526}, "sites": [["Co", "3a", 0, 0, -0.0006], ["Co", "3a", 0, 0, 0.4983], ["Cr", "3a", 0, 0, 0.6389], ["Ti", "3a", 0, 0, 0.1448], ["Ti", "3a", 0, 0, 0.3572], ["Ti", "3a", 0, 0, 0.8538], ["P", "9b", 0.0038, 0.2938, 0.7473], ["P", "9b", 0.0009, 0.703, 0.2504], ["O", "9b", 0.017, 0.1956, 0.8082], ["O", "9b", 0.004, 0.1975, 0.6862], ["O", "9b", 0.0032, 0.7994, 0.312], ["O", "9b", 0.0231, 0.1912, 0.4247], ["O", "9b", 0.0117, 0.8334, 0.9215], ["O", "9b", 0.1477, 0.6754, 0.8569], ["O", "9b", 0.1698, 0.4869, 0.7431], ["O", "9b", 0.1694, 0.6854, 0.24]], "relaxed_in": "r²SCAN+U (U = 2.3 eV on Co, 1 eV on Cr and 1.4 eV on Ti)", "starting_structure": "a calculated one from the Materials Project"}, "ground_state": {"method": "r²SCAN+U", "program": "dft", "energy_above_hull_meV_per_atom": 11, "magnetic_order": "ferromagnetic", "kind_of_order_is_decided_in_this_method": false}, "notes_on_the_results": {"notes": ["Those differ slightly, which adds to the error of any difference between the runs, and can by itself fail a check.", "Every transition is moved up by 0.81 eV, which makes the least direct gap 1.46 eV, as in HSE06. That is also its band gap.", "The transition across r²SCAN+U's least direct gap, at the zone-boundary point k = (0, 0, 1.5), is weak: its Kane energy 2|p|²/m is 0.07 eV, as a mean over polarisations (0.00 across c and 0.22 along c). No transition at that point up to 3.0 eV higher has a mean Kane energy of 1 eV. But absorption is strong just above that gap, so the transition across the least direct gap doesn't describe the edge.", "Some polarisation reaches 1 per μm at 1.46 eV, and at 1.66 eV all of them do, a spread of 0.21 eV. By axis, it is first reached at 1.66 eV across c and 1.46 eV along c.", "Up to 8 eV, the mean ε₂, smoothed by 0.1 eV, has 5 peaks, of which the lowest in energy and the most prominent are 2.2 at 1.5 eV, 2.5 at 5.0 eV, 2.0 at 5.8 eV and 2.5 at 6.9 eV.", "The mean index rises by 0.1737 from 656 to 486 nm, for an Abbe number of 4.5, which doesn't count, since the crystal absorbs at or near those wavelengths.", "Sunlight (AM1.5G) offers 30.6 mA/cm² above the band gap of 1.46 eV, of which a film 500 nm thick on a mirror, with no reflection at its front, absorbs 11.4. With only the radiative loss of a perfect absorber with that gap, a film's efficiency would be 11.9%. That is as uncertain as the absorption near the edge.", "The shift exceeds the gap that it corrects, so the strength of the absorption near the edge is uncertain. Where that absorption is strong, the index is uncertain too, even at long wavelengths. In a magnet one shift for all transitions is crude, and those within an ion's own shell, which colour many such crystals, are missing.", "The order of its spins splits polarisations that the given structure makes alike, so the spread of the onsets is unsure, and the birefringence may owe something to that order.", "The remaining notes are on the crystal's structure and ground state.", "The lowest calculated mixture of competing phases rests on the fitted energy of Co, with which that metal's compounds are usually off by 0.1 eV for each of its atoms, and seldom by over 0.3. Alloys and other metal-rich compounds of Co are left out in r²SCAN+U, and one of them might lower the mixture.", "The magnetic order is undecided, since the lowest states are too close to rank with confidence."]}, "run_times": {"this_property": ["HSE06 single point with band energies (36 atoms, 3×3×3 k-mesh, bands at 7 k-points, spin-polarised): 47 min on 32 vCPUs (AMD EPYC).", "PBEsol+U single point, 2 runs (36 atoms, 8 k-points, spin-polarised): 33 to 62 s each on 4 vCPUs (AMD EPYC).", "PBEsol+U search for the lowest filling of the orbitals (36 atoms, 8 k-points, spin-polarised, light settings): 11 min on 4 vCPUs (AMD EPYC).", "HSE06 single point with band energies (36 atoms, 3×3×3 k-mesh, bands at 7 k-points, spin-polarised): 2.7 min on 32 vCPUs (AMD EPYC).", "r²SCAN+U single point with independent-particle optics (36 atoms, 90 k-points, 45-point k-mesh for the optics, 262 bands, k·p interpolation between the k-points, spin-polarised): 4.1 min on 16 vCPUs (AMD EPYC).", "r²SCAN+U single point with independent-particle optics (36 atoms, 90 k-points, 1 k-point for the optics, 75 empty bands, spin-polarised): 7.4 min on 16 vCPUs (AMD EPYC).", "Together these used 30 vCPU-hours."]}}